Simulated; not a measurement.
{"formula": "Cs2PdF5", "space_group": "P4/mmm", "property": "band gap", "method": {"name": "HSE06, without phonons or spin–orbit coupling", "program": "dft", "known_error": "In our one test on a magnet of a 4d or 5d metal HSE06's gap was about 2 eV wider than the measured one, and in 44 magnetic insulators of 3d metals it missed by 0.7 eV on average."}, "notes": ["Whether the gap is direct is judged in the zone of the magnetic cell, which is twice as large as the crystal's primitive cell and folds its bands.", "Excitations within a partly filled d shell can absorb light far below this gap.", "The remaining notes are on the crystal's structure and ground state.", "r²SCAN can choose the wrong magnetic order, or give one to a crystal that really has none."], "structure": {"cell": {"a": 6.396, "c": 4.312}, "sites": [["Cs", "2e", 0, 0.5, 0.5], ["Pd", "1a", 0, 0, 0], ["F", "1b", 0, 0, 0.5], ["F", "4j", 0.217, 0.217, 0]], "relaxed_in": "r²SCAN", "starting_structure": "a calculated one from the Alexandria database"}, "values": {"band_gap_eV": 3.01, "gap_type": "direct", "least_direct_gap_eV": 3.01, "sizes_of_the_largest_moments_within_atomic_spheres_μB": {"Pd": 0.56}}, "ground_state": {"method": "r²SCAN", "program": "dft", "energy_above_hull_meV_per_atom": 0, "band_gap_eV": 1.21, "magnetic_order": "antiferromagnetic"}, "run_times": {"this_property": ["HSE06 single point with band energies (16 atoms, 3×3×3 k-mesh, bands at 5 k-points, spin-polarised): 43 s on 16 vCPUs (Intel Xeon)."]}}